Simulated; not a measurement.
{"formula": "La6CoPtAu2", "space_group": "P2_1/c", "property": "Bader charges", "method": {"name": "r²SCAN, with Bader's analysis of the density", "program": "our DFT code", "known_error": "In our tests on over 100 crystals, our DFT code's and VASP's mean charges of an element differed by 0.01 e in the median, and by about 0.3 e at most, in perchlorates, where our DFT code's match a calculation with all the electrons."}, "notes": ["Sites are numbered by element in the order of the structure's list, and are given only where an element's atoms differ by 0.05 e or more.", "A Bader charge is not an oxidation state: in a salt it's usually smaller, and in an alloy it also counts how the atoms share the space.", "Our own script averages the atoms' charges, and gives any maximum of the density on a bond between two like atoms of a non-metal or metalloid to those atoms.", "Electrons between the atoms, as in an electride, count as an atom's unless the density has a maximum there.", "The values leave out spin–orbit coupling.", "The remaining notes are on the crystal's structure and ground state.", "r²SCAN puts the magnetic metals Cr, Fe and Co too low in energy beside many of their compounds, so one that has been made can seem unstable, most of all where that element is among its competing phases."], "values": {"mean_charges_e": {"La": 1.21, "Co": -1.66, "Pt": -1.86, "Au": -1.87}, "charges_of_unlike_sites_e": {"La1": 1.26, "La2": 1.21, "La3": 1.17}, "mean_basin_volumes_Å3": {"La": 27.4, "Co": 25.8, "Pt": 34.6, "Au": 39.3}}, "structure": {"cell": {"a": 7.119, "b": 7.718, "c": 13.276, "beta": 123.68}, "sites": [["La", "4e", 0.1093, 0.0392, 0.2497], ["La", "4e", 0.2391, 0.6988, 0.0704], ["La", "4e", 0.3705, 0.1731, 0.0684], ["Co", "2a", 0, 0, 0], ["Pt", "2d", 0.5, 0, 0.5], ["Au", "4e", 0.2946, 0.1014, 0.7445]], "relaxed_in": "r²SCAN", "starting_structure": "a calculated one from the Alexandria database"}, "ground_state": {"method": "r²SCAN", "program": "our DFT code", "energy_above_hull_meV_per_atom": 62, "magnetic_order": "none"}, "run_times": {"this_property": ["Our DFT code, r²SCAN single point with Bader charges (20 atoms, 150 k-points): 74 s on 16 vCPUs (Intel Xeon)."]}}